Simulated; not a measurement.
{"formula": "NiAl3", "space_group": "Pnma", "property": "orbital make-up of the electronic states", "method": {"name": "r²SCAN, with Löwdin's projections of the states", "program": "our DFT code", "known_error": "In our tests on 61 crystals, our DFT code and VASP agreed within 0.05 eV on a centre and 1 point on a share nine times in ten, but another choice of orbitals often changes a share by 10 to 60% of itself, and typically moves a centre by 0.1 eV, or by 0.3 for an early metal's d and 0.7 for a metal's p."}, "notes": ["Our DFT code projects the states on free atoms' orbitals, made orthogonal by Löwdin's method, and our own script averages over energy, so counts and shares are approximate.", "A shell's centre is the mean energy of the middle 80% of its filled states, over all its element's atoms, and its marks are the means around their 10% and 90% points. Its count includes its share of the bonds, so a formally empty shell has one too.", "Energies are from the Fermi level, and states are counted down to −12 eV, or −17 for Al 3p. A shell may have gaps between its marks, so its centre is a mean and needn't be a level. Weight in a distant band can pull a mark far out, and the centre too.", "Densities of states are of both spins, and are converged to about 5%, except beside narrow peaks and in dips. Those at the Fermi level are averaged over about 0.1 eV, so beside a steep edge they take in its tail.", "The rest of the states lies in shells that aren't named, such as most elements' outer s, or in no orbital, as between the atoms. Most metals' empty p shells aren't projected on, so their neighbours' counts and shares take in part of that weight."], "structure": {"cell": {"a": 6.587, "b": 7.306, "c": 4.761}, "sites": [["Ni", "4c", 0.1297, 0.25, 0.0559], ["Al", "4c", 0.4902, 0.25, 0.9159], ["Al", "8d", 0.1707, 0.5568, 0.8657]], "relaxed_in": "r²SCAN", "starting_structure": "a calculated one from the Materials Project"}, "values": {"filled_shells": {"Ni 3d": {"electrons_per_atom": 8.9, "centre_eV": -2.87, "lower_mark_eV": -4.1, "upper_mark_eV": -1.7}, "Al 3p": {"electrons_per_atom": 2.2, "centre_eV": -4.25, "lower_mark_eV": -8.6, "upper_mark_eV": -0.9}}, "states_at_the_fermi_level_per_eV_per_atom": 0.26, "mean_states_per_eV_per_atom_in_ranges_from_the_fermi_level": {"−1.5 to 0 eV": 0.36, "−0.3 to 0 eV": 0.34, "0 to 0.3 eV": 0.21, "0 to 1.5 eV": 0.27}, "shares_at_the_fermi_level_percent": {"Al 3p": 55, "Ni 3d": 22, "the rest": 23}, "states_at_the_fermi_level_per_eV_per_atom_of_its_element": {"Ni 3d": 0.23, "Al 3p": 0.19}}, "ground_state": {"method": "r²SCAN", "program": "our DFT code", "energy_above_hull_meV_per_atom": 0, "magnetic_order": "none"}, "notes_on_the_results": {"notes": ["Within 1.5 eV of the Fermi level the density of states, per eV and atom and averaged over about 0.1 eV, is highest (0.41) at −1.00 eV. Within 1.5 eV of the Fermi level it is lowest (0.18) at +0.65 eV."]}, "run_times": {"this_property": ["Our DFT code, r²SCAN single point with density of states (16 atoms, 240 k-points, 1,260-point k-mesh for the density of states): 31 s on 16 vCPUs (AMD EPYC)."]}}